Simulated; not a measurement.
{"formula": "ScVAu4", "space_group": "P4/mmm", "property": "Mössbauer parameters", "of": {"nucleus": "197Au"}, "method": {"name": "r²SCAN", "program": "dft", "known_error": "Those of linear gold(I) were 11 to 38% too small, and those of square-planar gold(III) up to 1.9 mm/s off, most of all where the measured one is near zero. These runs use the DFT code's usual PAW data, as the ground state did."}, "notes": ["The hyperfine field rests on the calculated magnetic order, leaves out its orbital and dipolar parts, which can be as large, and isn't given as a value. It has hardly been tested at this nucleus, and may be several times off.", "Spin–orbit coupling is left out, which can move the gradients at and beside Au. In our tests it moved some heavy elements' by next to nothing, and Bi's in Bi₂Se₃ by over half.", "The gradients are those of the magnetic state, whose order, uneven filling of the orbitals or slight distortion can give a site a gradient or an asymmetry that the structure's symmetry forbids.", "The line was fitted to shifts from −1.47 to +2.45 mm/s, so one outside that range may be further off.", "The remaining notes are on the crystal's structure and ground state.", "r²SCAN can give a metal moments that are too large, or that the real one lacks, and can choose the wrong order."], "caution": "The crystal's structure or ground state is in some doubt; see the notes after the results.", "values": {"sites": {"Au1": {"isomer_shift_mm_per_s": null, "quadrupole_splitting_mm_per_s": -1.24, "Vzz_1e21_V_per_m2": -11.6, "asymmetry": 0.27, "Vzz_axis": "along c (along its bonds to Au and Sc)", "contact_hyperfine_field_T": null}, "Au2": {"isomer_shift_mm_per_s": null, "quadrupole_splitting_mm_per_s": -2.04, "Vzz_1e21_V_per_m2": -19.2, "asymmetry": 0.09, "Vzz_axis": "along c (along its bonds to Au and V)", "contact_hyperfine_field_T": null}}}, "structure": {"cell": {"a": 3.486, "c": 8.632}, "sites": [["Sc", "1a", 0, 0, 0], ["V", "1d", 0.5, 0.5, 0.5], ["Au", "2g", 0, 0, 0.3404], ["Au", "2h", 0.5, 0.5, 0.1685]], "relaxed_in": "r²SCAN", "starting_structure": "a calculated one from the Open Quantum Materials Database"}, "ground_state": {"method": "r²SCAN", "program": "dft", "energy_above_hull_meV_per_atom": 2, "magnetic_order": "antiferromagnetic"}, "notes_on_the_results": {"notes": ["The parameters are for atoms at rest. Velocities are for the γ ray of 77.3 keV. The splitting has the sign of eQVzz, for the ground level's tabulated quadrupole moment Q of +547 mb (Stone, IAEA, INDC(NDS)-0833, 2021). A site's number counts its element's sites in the structure's order.", "At Au1 the isomer shift comes out as +3.06 mm/s.", "At Au1 the calculation gives a contact hyperfine field of zero.", "At Au2 the isomer shift comes out as +3.98 mm/s.", "At Au2 the calculation gives a contact hyperfine field of size 15.5 T.", "By Löwdin's projections in the DFT code, Au1's d orbitals hold 9.67 electrons, and dxy + dx²−y² − (dxz + dyz)/2 − dz² is +0.04, with z along the axis of Vzz; Au2's d orbitals hold 9.63 electrons, and dxy + dx²−y² − (dxz + dyz)/2 − dz² is +0.02, with z along the axis of Vzz. These counts move charge from anions to cations, so they compare only between sites with like neighbours, and to about 0.03 electron. A positive imbalance makes Vzz more positive, but uneven p orbitals, which aren't counted, often outweigh it.", "The isomer shift is against a source in Pt, from the density at the nucleus by a straight line that is fitted to the measured shifts of 12 sites. It misses those by nearly a fifth of their range, so the shift isn't given as a value.", "The remaining notes are on the crystal's structure and ground state.", "In its magnetic order, a distortion strains the crystal by up to 1.7%, which is averaged out in the structure that is given."]}, "run_times": {"this_property": ["r²SCAN single point with electric field gradients (12 atoms, 900 k-points, spin-polarised): 92 s on 16 vCPUs (Intel Xeon).", "r²SCAN single point with electric field gradients on a coarser k-mesh as a check (12 atoms, 400 k-points, spin-polarised): 90 s on 4 vCPUs (Intel Xeon).", "r²SCAN single point (12 atoms, 400 k-points, spin-polarised): 27 s on 16 vCPUs (AMD EPYC).", "Together these used 38 vCPU-minutes."]}}